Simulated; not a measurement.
{"formula": "Ba2GeO4", "space_group": "P2_1/c", "property": "electronic permittivity and Born charges", "method": {"name": "HSE06 perturbation theory, with the ions held, on the structure from r²SCAN", "program": "dft", "known_error": "In our tests of HSE06 on 19 crystals without moments, the electronic permittivity was typically 2% from the measured one, and at worst 35% too low."}, "notes": ["Those differ slightly, which adds to the error of any difference between the runs, and can by itself fail a check.", "The indices and the reflectance, at normal incidence, hold well below the gap and above the vibrations, and the polarisability is by Clausius and Mossotti's relation. A single permittivity is a mean over directions, and the single index and the reflectance follow from the mean electronic permittivity. The principal indices are listed lowest first, and the birefringence is their spread.", "Tensors have x along a and y in the plane of a and b, and a Born tensor is that of the atom at its site's listed position, with a row for each direction of the field. An element's sites are numbered in the structure's order.", "The structure's stability wasn't tested in HSE06.", "The remaining notes are on the crystal's structure and ground state.", "The gap in r²SCAN is typically 20 to 30% too narrow, by our tests."], "caution": "Some of these results are doubtful; see the notes after them.", "structure": {"cell": {"a": 6.01, "b": 7.61, "c": 11.832, "beta": 118.13}, "sites": [["Ba", "4e", 0.0355, -0.0012, 0.3028], ["Ba", "4e", 0.3192, 0.658, 0.5793], ["Ge", "4e", 0.336, 0.2209, 0.5805], ["O", "4e", 0.1459, 0.1805, 0.1399], ["O", "4e", 0.231, 0.1826, 0.9269], ["O", "4e", 0.299, 0.5074, 0.073], ["O", "4e", 0.3457, 0.7222, 0.3249]], "relaxed_in": "r²SCAN", "starting_structure": "a calculated one from the Alexandria database"}, "values": {"electronic_permittivity": 3.32, "refractive_index": 1.82, "principal_refractive_indices": [1.804, 1.813, 1.846], "birefringence": 0.042, "reflectance_below_the_gap": 0.085, "electronic_polarisability_Å3_per_formula_unit": 12.4, "electronic_permittivity_tensor": [[3.28, 0, 0.01], [0, 3.41, 0], [0.01, 0, 3.26]], "born_charges_e": [{"site": "Ba1", "mean": 2.73, "tensor": [[2.58, -0.06, -0.06], [-0.01, 2.75, -0.07], [-0.01, -0.13, 2.86]]}, {"site": "Ba2", "mean": 2.73, "tensor": [[2.66, 0.04, 0.05], [0.03, 3.05, 0.01], [-0.01, 0.05, 2.47]]}, {"site": "Ge", "mean": 2.98, "tensor": [[3.08, 0.02, 0.04], [0.02, 3.05, 0.02], [0.08, 0.01, 2.81]]}, {"site": "O1", "mean": -2.12, "tensor": [[-2.41, -0.26, 0.27], [-0.21, -2.06, 0.14], [0.28, 0.11, -1.88]]}, {"site": "O2", "mean": -2.13, "tensor": [[-1.95, 0.11, 0.09], [0.1, -2.01, -0.23], [0.05, -0.23, -2.44]]}, {"site": "O3", "mean": -2.09, "tensor": [[-1.61, 0.1, 0.04], [0.09, -2.91, 0.08], [0.06, 0.08, -1.74]]}, {"site": "O4", "mean": -2.1, "tensor": [[-2.35, -0.15, -0.42], [-0.12, -1.87, -0.15], [-0.46, -0.08, -2.09]]}]}, "measured": ["Measured on Ba2GeO4 (orthorhombic, Pnma): refractive index 1.83 (at 589 nm, least principal value)."], "ground_state": {"method": "r²SCAN", "program": "dft", "energy_above_hull_meV_per_atom": 0, "magnetic_order": "none"}, "notes_on_the_results": {"notes": ["The field's k-mesh was a little too coarse. So HSE06's response is corrected by two thirds of the change that r²SCAN shows from that mesh to a converged one, since HSE06's electronic permittivity changed by about that share in our tests. Uncorrected, the mean electronic permittivity is 3.29."]}, "run_times": {"this_property": ["HSE06 single point (28 atoms, 6 k-points): 21 s on 16 vCPUs (AMD EPYC).", "HSE06 DFPT permittivity and Born charges with their ground state (28 atoms, 6 k-points): 15 min on 16 vCPUs (AMD EPYC).", "r²SCAN DFPT permittivity and Born charges with their ground state (28 atoms, 6 k-points): 84 s on 16 vCPUs (AMD EPYC).", "r²SCAN DFPT permittivity and Born charges with their ground state (28 atoms, 24 k-points, further k-points of its own for the field's response): 26 s on 16 vCPUs (AMD EPYC).", "Together these used 4.6 vCPU-hours."]}}